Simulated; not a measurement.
{"formula": "Ta3Nb3Sb2", "space_group": "Pmm2", "property": "orbital make-up of the electronic states", "method": {"name": "r²SCAN, with Löwdin's projections of the states", "program": "our DFT code", "known_error": "In our tests on 61 crystals, our DFT code and VASP agreed within 0.05 eV on a centre and 1 point on a share nine times in ten, but another choice of orbitals often changes a share by 10 to 60% of itself, and typically moves a centre by 0.1 eV, or by 0.3 for an early metal's d and 0.7 for a metal's p."}, "notes": ["Our DFT code projects the states on free atoms' orbitals, made orthogonal by Löwdin's method, and our own script averages over energy, so counts and shares are approximate.", "A shell's centre is the mean energy of the middle 80% of its filled states, over all its element's atoms, and its marks are the means around their 10% and 90% points. Its count includes its share of the bonds, so a formally empty shell has one too.", "Energies are from the Fermi level, and states are counted down to −17 eV. A shell may have gaps between its marks, so its centre is a mean and needn't be a level. Weight in a distant band can pull a mark far out, and the centre too.", "Densities of states are of both spins, and are converged to about 5%, except beside narrow peaks and in dips. Those at the Fermi level are averaged over about 0.1 eV, so beside a steep edge they take in its tail.", "The rest of the states lies in shells that aren't named, such as most elements' outer s, or in no orbital, as between the atoms. Most metals' empty p shells aren't projected on, so their neighbours' counts and shares take in part of that weight.", "These states are calculated without spin–orbit coupling, which would split Sb 5p and Ta 5d."], "structure": {"cell": {"a": 5.26, "b": 5.288, "c": 5.276}, "sites": [["Ta", "1a", 0, 0, 0], ["Ta", "2h", 0.5, 0.2496, 0.2474], ["Nb", "1a", 0, 0, 0.4986], ["Nb", "2f", 0.2503, 0.5, 0.7502], ["Sb", "1b", 0, 0.5, 0.2497], ["Sb", "1c", 0.5, 0, 0.7478]], "relaxed_in": "r²SCAN", "starting_structure": "a calculated one from the Open Quantum Materials Database"}, "values": {"filled_shells": {"Ta 5d": {"electrons_per_atom": 4.1, "centre_eV": -2.03, "lower_mark_eV": -5.0, "upper_mark_eV": -0.4}, "Nb 4d": {"electrons_per_atom": 4.4, "centre_eV": -1.99, "lower_mark_eV": -5.0, "upper_mark_eV": -0.4}, "Sb 5s": {"electrons_per_atom": 1.3, "centre_eV": -10.86, "lower_mark_eV": -11.4, "upper_mark_eV": -8.1}, "Sb 5p": {"electrons_per_atom": 3.4, "centre_eV": -4.45, "lower_mark_eV": -6.1, "upper_mark_eV": -1.8}}, "states_at_the_fermi_level_per_eV_per_atom": 0.31, "mean_states_per_eV_per_atom_in_ranges_from_the_fermi_level": {"−1.5 to 0 eV": 1.0, "−0.3 to 0 eV": 0.78, "0 to 0.3 eV": 0.23, "0 to 1.5 eV": 0.42}, "shares_at_the_fermi_level_percent": {"Nb 4d": 47, "Ta 5d": 45, "Sb 5p": 2, "the rest": 6}, "states_at_the_fermi_level_per_eV_per_atom_of_its_element": {"Ta 5d": 0.38, "Nb 4d": 0.39, "Sb 5s": 0.004, "Sb 5p": 0.022}}, "ground_state": {"method": "r²SCAN", "program": "our DFT code", "energy_above_hull_meV_per_atom": 1, "magnetic_order": "none"}, "notes_on_the_results": {"notes": ["Within 1.5 eV of the Fermi level the density of states, per eV and atom and averaged over about 0.1 eV, is highest (1.27) at −0.95 eV. It stays above half of that from −1.28 to −0.12 eV. Within 1.5 eV of the Fermi level it is lowest (0.22) at +0.15 eV."]}, "run_times": {"this_property": ["Our DFT code, r²SCAN single point with density of states (8 atoms, 7×7×7 k-mesh, 13×13×13 k-mesh for the density of states): 41 s on 16 vCPUs (AMD EPYC)."]}}